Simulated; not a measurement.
{"formula": "CoMnV4O12", "space_group": "P1", "property": "effective masses", "method": {"name": "r²SCAN+U without spin–orbit coupling or phonons, as the bare bands' conductivity masses, averaged over each edge's carriers at 300 K", "program": "The DFT code and BoltzTraP2 26.3.1"}, "notes": ["A carrier's mass is the harmonic mean over directions.", "The distance to the next band is the least at one k-point, among the states within 0.1 eV of the edge.", "A density-of-states mass is that of one band with both spins which would hold as many carriers.", "The moments are held in their order, which a real crystal may have lost at 300 K. Another order, even of nearly the same energy, can halve or double a heavy mass.", "These masses can depend strongly on the U, and with the same U two codes differed by a quarter in one of our tests. Real carriers in such a crystal may hop as small polarons, which are left out.", "Coordinates of k are in the reciprocal axes of the conventional cell.", "The remaining notes are on the crystal's structure and ground state.", "In our tests on oxides, the gap in r²SCAN with a U missed measured ones by 0.5 eV on average, and was about as often too wide as too narrow.", "r²SCAN+U can choose the wrong magnetic order, or give one to a crystal that really has none.", "With a U, an order of the d orbitals can distort a crystal far more than it really does."], "caution": "Some of these results are doubtful; see the notes after them.", "values": {"electron_mass_mₑ": 5.6, "electron_masses_by_direction_mₑ": {"at 16° from [111]": 3.2, "at 15° from [1−1−1]": 8.0, "along [01−1]": 9.8}, "electron_density_of_states_mass_mₑ": 5.2, "effective_density_of_conduction_states_at_300_K_per_cm3": 3e+20, "conduction_bottom_at": "near k = (0.32, 0.41, 0.37)", "distance_to_the_next_conduction_band_of_its_spin_eV": 0.01, "distance_to_the_conduction_bottom_of_the_other_spin_eV": 0.06, "hole_mass_mₑ": 24, "hole_masses_by_direction_mₑ": {"at 22° from a": 16, "at 9° from [01−1]": 29, "at 12° from [1−1−1]": 35}, "hole_density_of_states_mass_mₑ": 11, "effective_density_of_valence_states_at_300_K_per_cm3": 9.7e+20, "valence_top_at": "near k = (0.35, 0.15, 0.16)", "distance_to_the_next_valence_band_of_its_spin_eV": 0.05, "distance_to_the_valence_top_of_the_other_spin_eV": 0.55}, "structure": {"cell": {"a": 5.811, "b": 6.754, "c": 6.766, "alpha": 83.77, "beta": 74.69, "gamma": 74.46}, "sites": [["Co", "1a", 0, 0, 0], ["Mn", "1a", 0.4983, 0.1739, 0.826], ["V", "1a", 0.0076, 0.8804, 0.5231], ["V", "1a", 0.4955, 0.2932, 0.299], ["V", "1a", 0.504, 0.7016, 0.7037], ["V", "1a", 0.99, 0.4761, 0.1225], ["O", "1a", 0.0271, 0.9981, 0.2952], ["O", "1a", 0.1014, 0.286, 0.954], ["O", "1a", 0.2002, 0.4391, 0.2785], ["O", "1a", 0.3021, 0.731, 0.5419], ["O", "1a", 0.381, 0.892, 0.8718], ["O", "1a", 0.474, 0.1716, 0.5248], ["O", "1a", 0.5255, 0.475, 0.8242], ["O", "1a", 0.6161, 0.1259, 0.1079], ["O", "1a", 0.6972, 0.4545, 0.271], ["O", "1a", 0.7994, 0.7225, 0.5608], ["O", "1a", 0.8984, 0.0475, 0.7138], ["O", "1a", 0.9659, 0.7053, 0.0066]], "relaxed_in": "r²SCAN+U (U = 2.3 eV on Co, 1.7 eV on Mn and 1 eV on V)", "starting_structure": "a calculated one from the Materials Project"}, "ground_state": {"method": "r²SCAN+U", "program": "dft", "energy_above_hull_meV_per_atom": 0, "magnetic_order": "ferromagnetic"}, "notes_on_the_results": {"notes": ["The remaining notes are on the crystal's structure and ground state.", "The crystal's structure is within 0.1 Å of space group C2.", "The crystal's relaxation began in space group C2 with 18 atoms in the primitive cell, and didn't keep that symmetry."], "on_the_method": {"known_error": "We have no test on magnets or on bands as narrow as its electrons' and holes', whose masses depend strongly on the functional and the U, and whose real carriers often hop as small polarons."}}, "run_times": {"this_property": ["r²SCAN+U single point with band energies, 6 runs (18 atoms, 192 k-points, spin-polarised): from 44 s (bands at 2 k-points) to 1.8 min (bands at 320 k-points) on 16 vCPUs (AMD EPYC), summing to 8.6 min.", "BoltzTraP2, band interpolation and Boltzmann transport (18 atoms, 10 bands, 545 irreducible k-points): 10 s on 4 vCPUs (Intel Xeon).", "Together these used 2.3 vCPU-hours."]}}